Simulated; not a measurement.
{"formula": "BaMnTeO6", "space_group": "P312", "property": "Bader charges", "method": {"name": "r²SCAN+U (U = 1.7 eV on Mn), with Bader's analysis of the density", "program": "our DFT code", "known_error": "In our tests on over 100 crystals, our DFT code's and VASP's mean charges of an element differed by 0.01 e in the median, and by about 0.3 e at most, in perchlorates, where our DFT code's match a calculation with all the electrons."}, "notes": ["A Bader charge is not an oxidation state: in a salt it's usually smaller, and in an alloy it also counts how the atoms share the space.", "Our own script averages the atoms' charges, and gives any maximum of the density on a bond between two like atoms of a non-metal or metalloid to those atoms.", "The values leave out spin–orbit coupling.", "The remaining notes are on the crystal's structure and ground state.", "In our tests on oxides, the gap in r²SCAN with a U missed measured ones by 0.5 eV on average, and was about as often too wide as too narrow.", "r²SCAN+U can choose the wrong magnetic order, or give one to a crystal that really has none."], "structure": {"cell": {"a": 5.115, "c": 5.824}, "sites": [["Ba", "1a", 0, 0, 0], ["Mn", "1d", "1/3", "2/3", 0.5], ["Te", "1f", "2/3", "1/3", 0.5], ["O", "6l", 0.0028, 0.386, 0.6854]], "relaxed_in": "r²SCAN+U (U = 1.7 eV on Mn)", "starting_structure": "a calculated one from the Alexandria database"}, "values": {"mean_charges_e": {"Ba": 1.71, "Mn": 2.02, "Te": 3.4, "O": -1.19}, "mean_basin_volumes_Å3": {"Ba": 25.8, "Mn": 6.8, "Te": 8.7, "O": 15.1}}, "ground_state": {"method": "r²SCAN+U", "program": "our DFT code", "energy_above_hull_meV_per_atom": 0, "magnetic_order": "antiferromagnetic"}, "run_times": {"this_property": ["Our DFT code, r²SCAN+U single point with Bader charges (18 atoms, 224 k-points, spin-polarised): 49 s on 16 vCPUs (AMD EPYC)."]}}